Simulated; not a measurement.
{"formula": "C26H26O8", "space_group": "P-1", "property": "effective masses", "method": {"name": "r²SCAN+rVV10 without spin–orbit coupling or phonons, as the bare bands' conductivity masses, averaged over each edge's carriers at 300 K", "program": "The DFT code and BoltzTraP2 26.3.1"}, "notes": ["A carrier's mass is the harmonic mean over directions.", "The distance to the next band is the least at one k-point, among the states within 0.1 eV of the edge.", "A density-of-states mass gives the effective density of states at 300 K, and can lie under the conductivity mass where a band isn't parabolic.", "Values are capped at 50 mₑ. A heavier mass is only rough, and the interpolation's noise can make it far too light.", "Coordinates of k are in the reciprocal axes of the conventional cell.", "The remaining notes are on the crystal's structure and ground state.", "In a crystal of molecules, the gap in r²SCAN+rVV10 was typically 35 to 45% narrower than by G₀W₀ in our tests."], "caution": "Some of these results are doubtful; see the notes after them.", "structure": {"cell": {"a": 5.835, "b": 8.534, "c": 10.96, "alpha": 94.16, "beta": 97.11, "gamma": 94.29}, "sites": [["C", "2i", 0.0199, 0.0421, 0.1267], ["C", "2i", 0.0254, 0.0758, 0.2627], ["C", "2i", 0.1485, 0.8981, 0.9542], ["C", "2i", 0.1714, 0.9402, 0.0804], ["C", "2i", 0.2398, 0.6076, 0.1228], ["C", "2i", 0.2767, 0.4506, 0.1353], ["C", "2i", 0.2782, 0.6541, 0.4702], ["C", "2i", 0.3276, 0.4736, 0.7759], ["C", "2i", 0.379, 0.8937, 0.1603], ["C", "2i", 0.3642, 0.3164, 0.7868], ["C", "2i", 0.4186, 0.7253, 0.1629], ["C", "2i", 0.492, 0.4097, 0.1866], ["C", "2i", 0.4878, 0.7711, 0.5043], ["H", "2i", 0.0412, 0.7701, 0.6112], ["H", "2i", 0.0666, 0.8202, 0.4317], ["H", "2i", 0.07, 0.6393, 0.0861], ["H", "2i", 0.136, 0.3601, 0.1083], ["H", "2i", 0.1597, 0.5059, 0.7366], ["H", "2i", 0.2732, 0.598, 0.3768], ["H", "2i", 0.2681, 0.8221, 0.9173], ["H", "2i", 0.2763, 0.5608, 0.5333], ["H", "2i", 0.2279, 0.2241, 0.7547], ["H", "2i", 0.3537, 0.2886, 0.4982], ["H", "2i", 0.4899, 0.8624, 0.4395], ["H", "2i", 0.5175, 0.287, 0.1997], ["H", "2i", 0.489, 0.8283, 0.5968], ["O", "2i", 0.035, 0.7841, 0.7053], ["O", "2i", 0.0644, 0.727, 0.4783], ["O", "2i", 0.0794, 0.9777, 0.3346], ["O", "2i", 0.4847, 0.0021, 0.7836]], "relaxed_in": "r²SCAN+rVV10", "starting_structure": "a measured one from the Crystallography Open Database"}, "values": {"electron_mass_mₑ": 5.5, "electron_masses_by_direction_mₑ": {"along a": 2.0, "at 4° from [01−1]": 43, "at 14° from [011]": "over 50"}, "electron_density_of_states_mass_mₑ": 6.0, "effective_density_of_conduction_states_at_300_K_per_cm3": 3.7e+20, "conduction_bottom_at": "zone-boundary point k = (0.5, −0.5, 0)", "distance_to_the_next_conduction_band_eV": 0.44, "hole_mass_mₑ": 26, "hole_masses_by_direction_mₑ": {"along a": 12, "at 5° from b": 38, "normal to the ab plane": "over 50"}, "hole_density_of_states_mass_mₑ": 11, "effective_density_of_valence_states_at_300_K_per_cm3": 9.3e+20, "valence_top_at": "zone-boundary point k = (0, 0.5, −0.5)", "distance_to_the_next_valence_band_eV": 0.16}, "ground_state": {"method": "r²SCAN+rVV10", "program": "dft", "energy_above_hull_meV_per_atom": 181, "magnetic_order": "none"}, "notes_on_the_results": {"notes": ["Electrons, whose edge lies at the zone-boundary point k = (0.5, −0.5, 0): 1.96 mₑ along a, 42.7 at 4° from [01−1] and 130 at 14° from [011], with a harmonic mean of 5.55. Their density-of-states mass, with all bands and valleys, is 5.98 mₑ. At the edge's own wavevector, the next band lies 0.54 eV higher. Among the states within 0.1 eV of the edge, that vertical distance falls to about 0.44 eV.", "Holes, whose edge lies at the zone-boundary point k = (0, 0.5, −0.5): 11.9 mₑ along a, 37.6 at 5° from b and 190 normal to the ab plane, with a harmonic mean of 25.9. Their density-of-states mass, with all bands and valleys, is 11.1 mₑ. At the edge's own wavevector, the next band lies 0.28 eV lower. Among the states within 0.1 eV of the edge, that vertical distance falls to about 0.16 eV.", "HSE06 puts the valence top at zone-boundary point k = (0.5, −0.5, 0), so the holes' masses may differ from these.", "The remaining notes are on the crystal's structure and ground state.", "Its volume ends 9% smaller than in the measured structure from which it began. The calculation leaves out thermal and zero-point expansion."], "on_the_method": {"known_error": "We have no test on crystals of molecules or on bands as narrow as its electrons' and holes', whose masses depend strongly on the functional, and whose real carriers often hop as small polarons."}}, "run_times": {"this_property": ["r²SCAN+rVV10 single point with band energies, 4 runs (60 atoms, 24 k-points): from 16 s (bands at 53 k-points) to 67 s (bands at 320 k-points) on 16 vCPUs, summing to 2.9 min.", "BoltzTraP2, band interpolation and Boltzmann transport (60 atoms, 6 bands, 246 irreducible k-points): 2 s on 4 vCPUs (Intel Xeon).", "Together these used 46 vCPU-minutes."]}}